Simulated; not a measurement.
{"what": "The passage of one Rh atom through graphene with no defect, at 2% biaxial tension.", "series": ["Metals through graphene with no defect, at 2% biaxial tension (the metal changes)", "Rh through graphene with no defect, under biaxial tension (the strain changes)"], "method": "Plane-wave PAW DFT in our DFT code, with a smooth cutoff about 450 eV, Gaussian smearing of 0.05 eV, a dipole correction and a search for lower electronic states at each minimum and top. Structures, and every value that names no other method, are from r²SCAN+rVV10 on a shifted 2×2 k-mesh, at its own lattice constant. The values of HSE06+rVV10, rev-vdW-DF2, RPBE are single points at those structures, and not their own minima or saddles. HSE06's rVV10 has our DFT code's own fitted damping. RPBE has no dispersion. Each value under energies includes the change that r²SCAN+rVV10 gave on a shifted 4×4 k-mesh. The periodic cell is neutral, with one guest, and the sheet free-standing, with no substrate, metal film or field. Energies are static, with no zero-point or thermal terms, and with collinear spin and no spin–orbit coupling.", "search": "The learned potential PET-MAD-S 1.6 proposed the structures: it dropped the atom on up to ten spots of each face (or of one, where they're alike) and put it at 16 random places in the sheet, all within 2.3 Å of the cell's middle, and relaxed 7 ways through, of which 1 had its minima relaxed in DFT. The minima and tops given here were then relaxed in r²SCAN+rVV10, with every atom free and the cell fixed, the tops by a climbing elastic band. The atom was also dropped on any of the usual sites that those lacked in r²SCAN+rVV10 itself. The path is the lowest over all those hops, which may be joined through copies by symmetry. Hops that looked far lower than the highest weren't climbed. No path was tried on which the atom stays behind in place of one of the sheet's, so a lower route may exist.", "lab_check": "The barriers are unchecked, as we found no measured one for a metal's passage through a known opening. Against related measurements, mostly on supported sheets or bulk crystals, r²SCAN+rVV10 missed two of our marks. Taking a top under the free atom's energy plus 0.3 eV as passable, it gave 4 of 5 reported outcomes (3 of them inferred with DFT's help), but not the only one that was blocked, Au at bilayer silica. For K on graphene it gave a binding 46% (0.46 eV) stronger, and a height just over 7% lower, than those on graphite, against marks of 25% and 7%. It met our marks on 6 bond lengths in graphene's holes (1.2% off on average; 4 are EXAFS fits of N-doped carbon powders) and on adatoms' sites and magnetism (5 of 6 right, but not Co's site).", "known_errors": "The search can miss a lower path or minimum. A second one, with other random starts and twice the effort, moved 5 of 58 random cases' barriers by over 0.1 eV: one down by 0.4 eV (53%), and four up by 8 to 14%. Another learned potential led DFT to a barrier over 0.1 eV lower in 2 of 27 (by 4 to 5%), and to such a deeper minimum in 1 of 28 (by 7% of its binding). Cells about twice as large moved 10 barriers by 0.05 eV on average (1.5% of their mean, but 45% of the smallest), and their binding energies by up to 7%, though the cases that depend most on the k-mesh weren't among them. In 4 cases VASP, on the same structures, differed by up to 0.02 eV in the barrier (at most 8%) and up to 0.13 eV in the binding energy (29% of that one).", "definitions": "A minimum counts if the guest has pulled none of the sheet's atoms from its place, or else only where no other was found. A landing is the lowest such one that an atom dropped from that side relaxed into, which can lie within the sheet, or at which the proposed paths stopped at over 0.5 Å from the middle on that side, if the way from there has the same top. A barrier is the path's top over that landing, so it leaves out the energy to get away again afterwards. The binding energy is the free atom's and the empty sheet's, less that of the deepest minimum that counts, which needn't lie on the path. A height is over the sheet's middle plane, as that lies about the atom. The solid metal is fcc Rh.", "empty_sheet": {"cell": "C72", "unstrained_lattice_constant_A": 2.455, "faces_are_alike": true, "widest_straight_channel_radius_to_the_nuclei_A": 1.45, "buckling_A": 0.0, "cell_moment_muB": {"r²SCAN+rVV10": 0.0, "HSE06+rVV10": 0.0, "rev-vdW-DF2": 0.0, "RPBE": 0.0}, "work_function_of_the_upper_face_eV": 4.44}, "free_atom_moment_muB": {"r²SCAN+rVV10": 3.0, "HSE06+rVV10": 3.0, "rev-vdW-DF2": 3.0, "RPBE": 3.0}, "energies": {"barrier_from_above_eV": {"r²SCAN+rVV10": 7.99, "HSE06+rVV10": 8.67, "rev-vdW-DF2": 8.05, "RPBE": 8.26}, "binding_energy_eV": {"r²SCAN+rVV10": 1.6, "HSE06+rVV10": 1.47, "rev-vdW-DF2": 1.97, "RPBE": 1.11}, "top_over_the_free_atom_eV": {"r²SCAN+rVV10": 6.39, "HSE06+rVV10": 7.19, "rev-vdW-DF2": 6.08, "RPBE": 7.15}, "deepest_minimum_over_the_solid_metal_eV": {"r²SCAN+rVV10": 4.18}, "top_over_the_solid_metal_eV": {"r²SCAN+rVV10": 12.18}}, "agreement": {"barrier_from_above": "The 4 functionals span 0.68 eV (9% of r²SCAN+rVV10's value), and agree on the sign.", "binding_energy": "The 4 functionals span 0.86 eV (54% of r²SCAN+rVV10's value), and agree on the sign.", "top_over_the_free_atom": "The 4 functionals span 1.11 eV (17% of r²SCAN+rVV10's value), and agree on the sign."}, "rates": {"about": "log₁₀ of the passages a second of an atom at the upper landing, by Arrhenius's law with an assumed, and not calculated, attempt frequency of 10¹³ per second. It leaves out getting away on the far side, and the atom's leaving by easier ways.", "at_100_C": {"r²SCAN+rVV10": -94.9, "HSE06+rVV10": -104.1, "rev-vdW-DF2": -95.7, "RPBE": -98.6, "spread_in_decades": 9.2}, "at_400_C": {"r²SCAN+rVV10": -46.8, "HSE06+rVV10": -51.9, "rev-vdW-DF2": -47.3, "RPBE": -48.8, "spread_in_decades": 5.1}}, "landing_from_above": {"height_A": 1.76, "nearest_neighbours_A": {"C": [2.27, 2.28, 2.29, 2.29, 2.31, 2.31]}, "guest_hirshfeld_moment_muB": 0.86, "guest_bader_charge_e": 0.35, "largest_move_of_a_sheet_atom_A": 0.03, "cell_moment_muB": {"r²SCAN+rVV10": 1.0, "HSE06+rVV10": 1.0, "rev-vdW-DF2": 1.0, "RPBE": 1.0}, "work_function_of_the_upper_face_eV": 4.06}, "top_of_the_path": {"height_A": 0.14, "nearest_neighbours_A": {"C": [1.78, 1.78, 1.88, 2.04]}, "guest_hirshfeld_moment_muB": 0.09, "guest_bader_charge_e": 0.48, "sheet_bonds_opened": ["C–C from 1.45 to 3.18 Å", "C–C from 1.45 to 3.16 Å"], "largest_move_of_a_sheet_atom_A": 2.27, "cell_moment_muB": {"r²SCAN+rVV10": 1.0, "HSE06+rVV10": 1.0, "rev-vdW-DF2": 1.0, "RPBE": 1.0}, "work_function_of_the_upper_face_eV": 4.31, "energy_of_bending_the_sheet_alone_eV": 12.57}, "path": {"about": "From above to below, in r²SCAN+rVV10, without the finer mesh. Energies count from the landing from above, and the images' include the smearing's entropy.", "steps": [{"minimum_eV": 0.0, "height_A": 1.76, "nearest_neighbours_A": {"C": [2.27, 2.28, 2.29, 2.29, 2.31, 2.31]}}, {"hop": "climbed", "top_eV": 8.01, "images_height_A": [1.76, 2.0, 1.83, 1.89, 1.54, 1.16, 0.14, -1.03, -1.07], "images_eV": [0.0, 0.16, 0.06, 0.44, 3.97, 6.19, 8.01, 5.27, 5.25], "images_cell_moment_muB": [1.0, 1.0, 1.0, 1.0, 1.0, 1.0, 1.0, 1.0, 1.0], "its_dips_relaxed": [{"minimum_eV": 0.0, "height_A": 1.76, "nearest_neighbours_A": {"C": [2.27, 2.28, 2.29, 2.3, 2.3, 2.3]}}]}, {"minimum_eV": 5.25, "height_A": -1.07, "nearest_neighbours_A": {"C": [1.88, 1.91, 1.91, 2.11]}}, {"hop": "climbed", "top_eV": 5.5, "images_height_A": [-1.07, -1.22, -1.34, -1.55, -1.86, -1.96, -1.84, -1.76], "images_eV": [5.25, 5.4, 5.2, 5.5, 2.83, 0.46, 0.09, 0.0], "images_cell_moment_muB": [1.0, 1.0, 1.0, 1.0, 1.0, 1.0, 1.0, 1.0], "its_dips_relaxed": [{"minimum_eV": 5.19, "height_A": -1.33, "nearest_neighbours_A": {"C": [1.77, 1.91, 1.94]}}]}, {"minimum_eV": 0.0, "height_A": -1.76, "nearest_neighbours_A": {"C": [2.27, 2.28, 2.29, 2.29, 2.31, 2.31]}}]}, "structures": {"about": "Cartesian positions in Å, from r²SCAN+rVV10, of the guest and of 24 of the sheet's atoms about its way.", "cell": [[15.023, 0.0, 0.0], [-7.512, 13.01, 0.0], [0.0, 0.0, 14.0]], "empty": ["C 0.00 1.45 0.00", "C 1.25 0.72 0.00", "C -1.25 3.61 0.00", "C 0.00 2.89 0.00", "C 2.50 -2.89 0.00", "C 1.25 -0.72 0.00", "C 2.50 -1.45 0.00", "C 2.50 1.45 0.00", "C 3.76 0.72 0.00", "C 1.25 3.61 0.00", "C 2.50 2.89 0.00", "C 3.76 -0.72 0.00", "C -3.76 0.72 0.00", "C -2.50 -2.89 0.00", "C -1.25 -3.61 0.00", "C -3.76 -0.72 0.00", "C -2.50 -1.45 0.00", "C -2.50 1.45 0.00", "C -1.25 0.72 0.00", "C -2.50 2.89 0.00", "C 0.00 -2.89 0.00", "C 1.25 -3.61 0.00", "C -1.25 -0.72 0.00", "C 0.00 -1.45 0.00"], "landing_from_above": ["Rh 0.00 -0.01 1.76", "C 0.00 1.47 -0.01", "C 1.27 0.74 -0.01", "C -1.25 3.62 0.00", "C 0.00 2.91 -0.01", "C 2.51 -2.89 0.01", "C 1.26 -0.73 0.01", "C 2.52 -1.45 0.02", "C 2.52 1.46 -0.01", "C 3.76 0.73 0.00", "C 1.26 3.62 -0.01", "C 2.51 2.90 -0.01", "C 3.76 -0.72 0.01", "C -3.76 0.72 0.01", "C -2.51 -2.90 -0.01", "C -1.26 -3.62 -0.01", "C -3.76 -0.73 0.00", "C -2.52 -1.46 -0.01", "C -2.52 1.45 0.02", "C -1.26 0.73 0.01", "C -2.51 2.89 0.01", "C 0.00 -2.91 -0.01", "C 1.25 -3.62 0.00", "C -1.27 -0.74 -0.01", "C 0.00 -1.47 -0.01"], "top_of_the_path": ["Rh 0.00 -1.40 -0.28", "C 0.00 1.49 0.04", "C 1.33 0.83 0.02", "C -1.26 3.64 0.08", "C 0.00 2.92 0.07", "C 2.52 -2.91 -0.13", "C 1.54 -0.55 -0.03", "C 2.62 -1.42 -0.05", "C 2.56 1.52 0.07", "C 3.80 0.76 0.07", "C 1.26 3.64 0.08", "C 2.53 2.95 0.09", "C 3.84 -0.69 0.03", "C -3.80 0.76 0.07", "C -2.52 -2.91 -0.13", "C -1.32 -3.71 -0.27", "C -3.84 -0.69 0.04", "C -2.62 -1.42 -0.05", "C -2.56 1.52 0.06", "C -1.32 0.83 0.02", "C -2.53 2.95 0.09", "C 0.00 -3.22 -0.74", "C 1.32 -3.71 -0.26", "C -1.55 -0.55 -0.04", "C -0.01 -2.48 -2.02"]}, "run_times": ["relaxation with r²SCAN+rVV10 in our DFT code (2 atoms): 4 s on 8 vCPUs (AMD EPYC).", "starting structures, relaxed by the learned potential PET-MAD-S 1.6 (72 atoms): 87 s on 4 vCPUs (AMD EPYC).", "r²SCAN+rVV10 relaxations in our DFT code, with searches for lower electronic states, 11 runs (72 to 73 atoms): 79 to 785 s each on 16 vCPUs (AMD EPYC, Intel Xeon).", "a search for resting places and paths, by the learned potential PET-MAD-S 1.6 (73 atoms): 1,048 s on 8 vCPUs (AMD EPYC).", "r²SCAN+rVV10 climbing elastic band in our DFT code, with a search for lower electronic states at its top, 2 runs (73 atoms): 1,085 to 1,540 s each on 16 vCPUs (AMD EPYC).", "single points in our DFT code, with searches for lower electronic states, by r²SCAN+rVV10, rev-vdW-DF2, RPBE, 4 runs (1 to 73 atoms): 60 to 439 s each on 16 vCPUs (AMD EPYC).", "HSE06+rVV10 single point in our DFT code, started from r²SCAN+rVV10's, with searches for lower electronic states, 4 runs (1 to 73 atoms): 14 to 32 s each on one H200.", "single points in our DFT code, with searches for lower electronic states, by r²SCAN+rVV10 (72 atoms): 165 s on 16 vCPUs (AMD EPYC).", "r²SCAN+rVV10 relaxation of the solid metal in our DFT code (1 atoms): 10 s on 8 vCPUs (AMD EPYC)."]}